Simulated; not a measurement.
{"step": "CH3OH* → CH3* + OH*", "covered_by": "Me-amd*, 5 in the cell, or 3.1 a nm²", "abbreviations": {"Me-amd": "N,N'-dimethylacetamidinate, C4H9N2"}, "face": "Ru(0001)", "about": "Part of a network of reactions for the thermal atomic layer deposition of Ru on itself. The slab was cut from the crystal at rev-vdW-DF2's lattice (a = 2.711, c = 4.276 Å), and is 6.4 Å thick, with its lowest 50% of atoms held. In rev-vdW-DF2's tests of this slab with Cl, CO and an adatom, a finer k-mesh than the energies' moved an energy of adsorption by up to 0.01 eV (0.5%), a wider cell (where the site was the same) by 0.01 eV (0.6%), and more held layers by 0.07 eV (3.3%), where the percentages are of those energies' mean size.", "method": "Plane-wave PAW DFT in our DFT code. rev-vdW-DF2 made the structures and vibrations, from starts that learned potentials proposed, and r²SCAN+rVV10, optB88-vdW and RPBE are single points on those structures. optB88-vdW is close kin to rev-vdW-DF2, so their agreement shows little. RPBE has no dispersion, so it binds large fragments too weakly, to the slab and to each other. A star marks what is adsorbed. Energies are electronic, with no zero-point energy unless they say so. PET-MAD ran with D3 dispersion. The slab is Ru100, with its lowest 50 atoms held, in a cell of 1.59 nm² by 25 Å, with a dipole correction. Its k-mesh is 2×2 shifted for structures and 3×3 shifted for energies, which are extrapolated from a Gaussian smearing of 0.2 eV. Each energy had a search for lower electronic states. rev-vdW-DF2's also tested for a magnet, and the other methods have spin only where it found one. In a bond or a structure the slab's atoms are marked (s) and the layer's (l), and z is from the slab's highest atom under the layer alone. Atoms count as bonded within 1.22 times the sum of their covalent radii plus 0.1 Å, and hollows of different stacking aren't told apart. Wavenumbers are with the slab held still, so by the reduced mass the stretch of a bond to one of its atoms is too low, by up to about half where that atom is much the lighter. The layer is held still too, so the stretch of a heavy atom's bond to one of its light atoms can be several times too low. The layer's copies are spectators, and whatever the equation names is added to them. Every structure has that same count, which stay whole on the slab but are arranged anew, and its energy is taken against the layer alone, as its own search arranged it, which needn't be the lowest way. What is added can squeeze the spectators into the rest of a small cell, which can cost more than on a wide face at this coverage. Only a metal atom that is added, bare or in a complex, may bond to spectators, and not if one of its ligands is their like. Any other bond to one counts as another species, and so as another step. Whether such a layer would form, or last at a process's temperature, isn't tested here. Each reactant and product is at its lowest found, in a cell of its own with the whole layer.", "the_layer_alone_in_rev-vdW-DF2": {"copies_by_their_bonds": {"N to 1 Ru (×2)": 3, "N to 1 Ru; N to 2 Ru": 2}}, "search": "The learned potential PET-MAD began 18 scans and 40 guesses with the bonds half made, tried tops in 64 further arrangements of the spectators, and refined the lowest. DFT tried 3 of its lowest paths, and a lower one may exist. Moves between sites, of the spectators too, are taken to be faster than the step.", "known_errors": ["Against 15 barriers of small molecules on Ru, Rh, Ir and NiAl, derived from measurements (three are those of functionals that match molecular beams, one of them RPBE), the mean absolute error was 0.41 eV (46% of the mean size) in rev-vdW-DF2, 0.50 (55%) in r²SCAN+rVV10, 0.35 (39%) in optB88-vdW and 0.16 (18%) in RPBE. On average rev-vdW-DF2 put the 7 from the gas 0.56 eV (77%) too low, the 5 splittings on the surface 0.29 eV (31%) too low and the 3 recombinations 0.28 eV (22%) too high. In rev-vdW-DF2, 29 differences between them of over 0.2 eV (0.87 on average) were 58% off, and 86% had the right sign. So rev-vdW-DF2 missed our pass mark (0.2 eV and 25%, with differences under 50% off and 85% right in sign). RPBE met it. Trends between faces are barely tested. No measured case had a halogen, a precursor or a large ligand, or was on Mo or a silicide.", "That check is of clean faces. Among spectators only two values were checked, water's binding among O on Ru and CO's barrier to burning among O on Rh (with 0.44 of a layer, against the measured 0.5), and the mean absolute error was 0.18 eV (20% of the mean size) in rev-vdW-DF2, 0.33 (37%) in r²SCAN+rVV10, 0.18 (21%) in optB88-vdW and 0.27 (30%) in RPBE. These are too few for a pass.", "A lower arrangement may exist. A fragment that is no step's reactant has seldom had such a start.", "Of 161 random states and tops on covered faces, a search twice as long from another seed found one lower by over 0.1 eV for 29 (18%), by 1.12 eV at most, and only a higher one for 25. It found one for 1 of the 2 that had none.", "In 14 random cases with no spin in the narrower cells, VASP's r²SCAN+rVV10 gave the saddles' heights over their two ends within 0.008 eV of this program's on average (1.0% of their mean size), and 0.04 eV at worst."], "outcome": "The top is a saddle that was converged on DFT's forces, with a negative curvature along its mode. DFT relaxations from its two sides gave the structures before and after it. Those could stop at 0.05 eV/Å, so either may be a shelf and no true minimum.", "top_above_the_reactants_eV": {"covered": {"rev-vdW-DF2": 1.55, "r²SCAN+rVV10": 1.43, "optB88-vdW": 1.46}, "clean": {"rev-vdW-DF2": 1.68, "r²SCAN+rVV10": 1.83, "optB88-vdW": 1.67, "RPBE": 1.82}}, "top_above_the_free_molecule_eV": {"covered": {"rev-vdW-DF2": 1.26, "r²SCAN+rVV10": 1.08, "optB88-vdW": 1.08, "RPBE": 2.32, "range": "1.24 eV, 86% of their mean size (0.18 eV without RPBE)", "signs": "agree"}, "clean": {"rev-vdW-DF2": 0.92, "r²SCAN+rVV10": 0.91, "optB88-vdW": 0.88, "RPBE": 1.7}}, "top_above_the_products_eV": {"covered": {"rev-vdW-DF2": 2.33, "r²SCAN+rVV10": 2.49, "optB88-vdW": 2.02, "RPBE": 1.63, "range": "0.86 eV, 41% of their mean size (0.47 eV without RPBE)"}, "clean": {"rev-vdW-DF2": 2.64, "r²SCAN+rVV10": 2.95, "optB88-vdW": 2.5, "RPBE": 2.38}}, "reaction_energy_eV": {"covered": {"rev-vdW-DF2": -0.78, "r²SCAN+rVV10": -1.06, "optB88-vdW": -0.56, "signs": "differ, but only by RPBE's"}, "clean": {"rev-vdW-DF2": -0.96, "r²SCAN+rVV10": -1.12, "optB88-vdW": -0.83, "RPBE": -0.56}}, "rates": {"about": "By transition-state theory, at kT/h over the highest in free energy of the top and the two sides, with no tunnelling, diffusion or count of equivalent paths. Where two fragments meet, a constant is per site, and is to be multiplied by both coverages. The adsorbate's atoms vibrate harmonically on a rigid slab, with imaginary modes and those under 50 cm⁻¹ raised to that, which understates the entropy of what is loosely bound. They leave out the layer's own vibrations and the entropy of its arrangements.", "°C": [200, 300, 400], "forward": {"rev-vdW-DF2_zero_point_change_to_the_top_eV": -0.16, "rev-vdW-DF2_prefactor_over_the_top_at_300_°C_per_s": "4.2e+11", "log10_rate_constant_per_s": {"rev-vdW-DF2": [-3.2, -0.6, 1.3], "r²SCAN+rVV10": [-2.0, 0.5], "optB88-vdW": [-2.3, 0.2, 2.0], "RPBE": [-10.2, -6.3, -3.5], "range_without_RPBE": [1.2, 1.1, 0.9]}}, "backward": {"rev-vdW-DF2_zero_point_change_to_the_top_eV": -0.04, "rev-vdW-DF2_prefactor_over_the_top_at_300_°C_per_s": "1.1e+14", "log10_rate_constant_per_s": {"rev-vdW-DF2": [-10.5, -6.1, -3.0], "r²SCAN+rVV10": [-12.2, -7.5, -4.2], "optB88-vdW": [-7.2, -3.4, -0.7], "RPBE": [-3.1, 0.0], "range_without_RPBE": [5.0, 4.1, 3.5]}}, "from_the_gas": {"about": "Of an ideal gas that is trapped at every collision, and then either leaves or takes this step, on 15 sites a nm². It assumes a free way to where the path begins, which may be a ready hole in the layer, so the real chance may be orders of magnitude lower.", "collisions_per_site_and_s_at_10_Pa": [14000.0, 13000.0, 12000.0], "log10_chance_per_collision_if_the_way_in_is_free": {"rev-vdW-DF2": [-15.9, -13.6, -11.9], "r²SCAN+rVV10": [-14.0, -12.0, -10.6], "optB88-vdW": [-14.0, -12.0, -10.6], "RPBE": [-27.2, -22.9, -19.8], "range": [13.2, 10.9, 9.2], "range_without_RPBE": [1.9, 1.6, 1.3]}}}, "in_rev-vdW-DF2": {"apart": {"CH3OH*": "it lies clear of the slab", "CH3*": "C to 3 Ru", "OH*": "O to 2 Ru"}, "along_the_path": {"before": {"eV_against_the_top_on_the_structures_mesh": -1.6, "parting_C1–O5_Å": 1.42, "bonded": "no bond to the slab"}, "top": {"eV_against_the_top_on_the_structures_mesh": 0.0, "parting_C1–O5_Å": 2.16, "bonded": "O to 2 Ru"}, "after": {"eV_against_the_top_on_the_structures_mesh": -0.31, "parting_C1–O5_Å": 3.6, "bonded": "O to 2 Ru"}}, "at_the_top": {"bonds_to_the_slab_Å": {"O5–Ru(s)": [2.22, 2.24]}, "own_bonds_Å": {"C1–H2": 1.08, "C1–H3": 1.09, "C1–H4": 1.09, "O5–H6": 0.99}, "bader_charge_e": -0.45, "bader_charges_e": {"C1": -0.05, "H2": 0.03, "H3": 0.0, "H4": 0.04, "O5": -0.97, "H6": 0.51}, "work_function_eV": {"the_layer_alone": 2.63, "with_it": 2.83}, "moment_of_the_cell_μB": 0.62, "wavenumbers_cm-1": "328i 107 141 176 191 217 284 455 516 548 674 700 1355 1364 3035 3199 3223 3421", "to_the_nearest_spectators_Å": ["H4–H(l) 2.07", "H2–H(l) 2.18", "C1–H(l) 2.56"], "structure_Å": "C1 0.00 0.00 3.49; H2 -0.98 -0.45 3.41; H3 0.16 0.77 4.24; H4 0.86 -0.55 3.11; O5 -0.15 1.22 1.71; H6 -0.12 2.14 2.05; Ru(s) -1.46 1.16 -0.10; Ru(s) 1.14 1.14 -0.09; H(l) 2.91 -0.66 2.87; H(l) -3.16 -0.36 3.56; H(l) -0.22 -2.54 3.32"}}, "notes": ["CH3OH* is bound differently on the clean face (O to 1 Ru), so the two faces' values are of unlike states.", "Some of the clean face's values are from a cell of another width.", "In RPBE the reactant lies above the free molecule at this structure, so barriers and rates from that state mean little there."], "doubts": ["Some of these results are doubtful; see the notes after them."], "notes_on_the_results": {"doubts": ["Past the top one product has yet to bond to the surface. DFT didn't follow the rest of the way, so the barrier may be too low."]}, "run_times": ["a search for a fragment's layers with the learned potential PET-MAD (220 atoms): 5,787 s on 16 vCPUs (AMD EPYC).", "anneals by molecular dynamics, and relaxations with a learned potential, and not DFT (175 atoms): 136 s on one shared H100.", "relaxations with a learned potential, and not DFT (175 atoms): 3 s on one shared H100.", "rev-vdW-DF2 relaxation of a slab in our DFT code, 4 runs (175 atoms): 212 to 501 s each on 16 vCPUs (AMD EPYC).", "rev-vdW-DF2 single point on a slab in our DFT code, with a search for lower electronic states, 3 runs (175 to 181 atoms): 58 to 1,223 s each on 16 vCPUs (AMD EPYC).", "a search for a fragment's poses with the learned potential PET-MAD (106 atoms): 218 s on 16 vCPUs (AMD EPYC).", "a search for a step's saddles with the learned potential PET-MAD, 2 runs (106 to 181 atoms): 4,409 to 7,180 s each on 16 vCPUs (AMD EPYC, Intel Xeon).", "a search for a fragment's poses among spectators with the learned potential PET-MAD (181 atoms): 1,064 s on 16 vCPUs (AMD EPYC).", "rev-vdW-DF2 search for a saddle and its ends in our DFT code, with the learned potential PET-MAD choosing the steps, 2 runs (181 atoms): 4,172 to 15,519 s each on 16 vCPUs (AMD EPYC, Intel Xeon).", "r²SCAN+rVV10 single point on a slab in our DFT code, with a search for lower electronic states (175 atoms): 311 s on 16 vCPUs (AMD EPYC).", "optB88-vdW single point on a slab in our DFT code, with a search for lower electronic states (175 atoms): 117 s on 16 vCPUs (AMD EPYC).", "RPBE single point on a slab in our DFT code, with a search for lower electronic states (175 atoms): 86 s on 16 vCPUs (AMD EPYC).", "r²SCAN+rVV10 single point on a slab in our DFT code, with a search for lower electronic states, 2 runs (181 atoms): 871 to 1,915 s each on 32 vCPUs (Intel Xeon).", "optB88-vdW single point on a slab in our DFT code, with a search for lower electronic states, 2 runs (181 atoms): 399 to 431 s each on 32 vCPUs (AMD EPYC).", "RPBE single point on a slab in our DFT code, with a search for lower electronic states, 2 runs (181 atoms): 417 to 433 s each on 32 vCPUs (AMD EPYC, Intel Xeon).", "rev-vdW-DF2 force constants of an adsorbate by finite differences in our DFT code, 2 runs (181 atoms): 1,511 to 2,389 s each on 16 vCPUs (AMD EPYC).", "rev-vdW-DF2 single point on a slab in our DFT code, with a search for lower electronic states (181 atoms): 475 s on 32 vCPUs (AMD EPYC)."]}